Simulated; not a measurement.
{"formula": "CsKWSe4", "space_group": "P2_1/m", "property": "relaxed structure and formation energy", "method": {"name": "r²SCAN+rVV10", "program": "dft"}, "notes": ["A learned potential took the relaxation's first steps, and DFT finished it. No distortion of lower symmetry was looked for, except any that an order of spins or orbitals brings, so the crystal may be unstable against one.", "The values with spin–orbit coupling rest on a further run, with no atom moved. All the others leave it out.", "The hull is built from a list of measured and predicted phases of these elements, in the same method. Most of those were relaxed by a learned potential and then loosely by DFT, which in a few left the potential's cell as it was.", "In our tests the cohesive energies of 22 transition metals missed by 0.4 eV per atom on average, and a compound carries its elements' errors in proportion.", "A label such as Se1 counts that element's sites, in the structure's order.", "The formation energy is relative to bcc Cs, bcc K, bcc W and trigonal Se.", "Our list of phases has no other structure of this formula, so none was compared.", "The gap in r²SCAN+rVV10 is typically 20 to 30% too narrow, by our tests."], "structure": {"cell": {"a": 6.708, "b": 7.255, "c": 10.101, "beta": 107.49}, "sites": [["Cs", "2e", 0.254, 0.25, 0.3927], ["K", "2e", 0.6891, 0.25, 0.9855], ["W", "2e", 0.1212, 0.25, 0.7833], ["Se", "2e", 0.1963, 0.25, 0.0241], ["Se", "2e", 0.7639, 0.25, 0.6748], ["Se", "4f", 0.2697, 0.5072, 0.7157]], "relaxed_in": "r²SCAN+rVV10", "before_relaxation": {"source": "a calculated one from the Alexandria database", "space_group": "P2_1/m", "cell": {"a": 6.986, "b": 7.42, "c": 10.474, "beta": 108.36}, "sites": [["Cs", "2e", 0.2384, 0.25, 0.3989], ["K", "2e", 0.6891, 0.25, 0.9813], ["W", "2e", 0.1188, 0.25, 0.7887], ["Se", "2e", 0.1931, 0.25, 0.0233], ["Se", "2e", 0.7699, 0.25, 0.6795], ["Se", "4f", 0.2643, 0.5039, 0.7243]]}}, "values": {"formation_energy_eV_per_atom": -0.996, "energy_above_hull_meV_per_atom": 0, "cohesive_energy_eV_per_atom": 3.98, "band_gap_eV": 1.71, "gap_is_direct": false, "least_direct_gap_eV": 1.76, "density_g_per_cm3": 4.76, "volume_Å3_per_atom": 33.49, "magnetic_order": "none", "formation_energy_with_spin_orbit_eV_per_atom": -0.99, "band_gap_with_spin_orbit_eV": 1.7, "least_direct_gap_with_spin_orbit_eV": 1.74, "dimensions_of_bonding": 3, "is_polar": false, "nearest_neighbours_Å": {"W–Se": 2.31, "K–Se": 3.31, "Cs–Se": 3.63}, "neighbours": {"Cs": "10 Se at 3.63 to 4.08 Å", "K": "9 Se at 3.31 to 3.77 Å and 1 W at 3.74 Å", "W": "4 Se (2 at 2.31, 1 at 2.32 and 1 at 2.33 Å) [WSe₄ tetrahedron]", "Se1": "1 W at 2.33 Å, 4 K (1 at 3.31, 1 at 3.44 and 2 at 3.72 Å) and 1 Cs at 3.63 Å", "Se2": "1 W at 2.32 Å, 1 K at 3.32 Å and 3 Cs (2 at 3.69 and 1 at 3.74 Å)", "Se3": "1 W at 2.31 Å, 2 K at 3.43 and 3.77 Å and 3 Cs (1 at 3.73, 1 at 3.79 and 1 at 4.08 Å)"}, "lowest_mixture_of_other_formulas": [{"formula": "Cs2WSe4", "space_group": "Pnma", "share_of_atoms": 0.5, "formation_energy_eV_per_atom": -1.039, "structure_is_by_analogy": true}, {"formula": "K2WSe4", "space_group": "Pnma", "share_of_atoms": 0.5, "formation_energy_eV_per_atom": -0.945, "structure_is_from": "the Materials Project"}], "energy_above_that_mixture_meV_per_atom": -4}, "notes_on_the_results": {"notes": ["No moments survive from a start with parallel spins.", "The band gap is indirect, from the zone-boundary point k = (0.5, 0, −0.5) to a point near k = (0.14, 0, 0.11). The least direct gap lies at a point near k = (0.45, 0, −0.05). Here k is in the reciprocal axes of the conventional cell."], "on_the_method": {"known_error": "On compounds with a large volume per atom in our tests, it missed measured formation enthalpies by 0.06 eV per atom and volumes by 1.7% on average. Its competing phases and elements may have used any of our builds. Put on one zero, their energies agreed within 0.13 meV per atom in nine of ten, but about one magnetic run in fifty ended in another state."}}, "run_times": {"relaxation_and_ground_state": ["The learned potential PET-MAD, first guess at the structure, which DFT may not use (14 atoms): 8 s on 4 vCPUs (AMD EPYC).", "r²SCAN+rVV10 single point, 2 runs (14 atoms): 13 s (12 k-points) and 31 s (24 k-points, spin-polarised) on 4 vCPUs (Intel Xeon).", "r²SCAN+rVV10 single point (14 atoms, 90 k-points): 12 s on 16 vCPUs (Intel Xeon).", "r²SCAN+rVV10 relaxation (14 atoms, 24 k-points, 6 steps): 23 s on 16 vCPUs (Intel Xeon).", "r²SCAN+rVV10 single point with band energies, 3 runs (14 atoms, 24 k-points): from 16 s (bands at 50 k-points) to 43 s (bands at 77 k-points) on 16 vCPUs (Intel Xeon), summing to 87 s.", "r²SCAN+rVV10+SOC single point with band energies (14 atoms, 12 k-points, bands at 15 k-points): 27 s on 16 vCPUs (Intel Xeon).", "Together these used 43 vCPU-minutes."]}}